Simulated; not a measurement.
{"formula": "ZrPt2Au", "space_group": "I-4m2", "property": "Bader charges", "method": {"name": "r²SCAN, with Bader's analysis of the density", "program": "our DFT code", "known_error": "In our tests on over 100 crystals, our DFT code's and VASP's mean charges of an element differed by 0.01 e in the median, and by about 0.3 e at most, in perchlorates, where our DFT code's match a calculation with all the electrons."}, "notes": ["Sites are numbered by element in the order of the structure's list, and are given only where an element's atoms differ by 0.05 e or more.", "A Bader charge is not an oxidation state: in a salt it's usually smaller, and in an alloy it also counts how the atoms share the space.", "Our own script averages the atoms' charges, and gives any maximum of the density on a bond between two like atoms of a non-metal or metalloid to those atoms.", "Electrons between the atoms, as in an electride, count as an atom's unless the density has a maximum there.", "The values leave out spin–orbit coupling."], "structure": {"cell": {"a": 3.973, "c": 8.545}, "sites": [["Zr", "2a", 0, 0, 0], ["Pt", "2b", 0, 0, 0.5], ["Pt", "2c", 0, 0.5, 0.25], ["Au", "2d", 0, 0.5, 0.75]], "relaxed_in": "r²SCAN", "starting_structure": "a calculated one from the Alexandria database"}, "values": {"mean_charges_e": {"Zr": 1.92, "Pt": -0.72, "Au": -0.49}, "charges_of_unlike_sites_e": {"Pt1": -0.77, "Pt2": -0.67}, "mean_basin_volumes_Å3": {"Zr": 12.0, "Pt": 18.7, "Au": 18.0}}, "ground_state": {"method": "r²SCAN", "program": "our DFT code", "energy_above_hull_meV_per_atom": 53, "magnetic_order": "none"}, "run_times": {"this_property": ["Our DFT code, r²SCAN single point with Bader charges (4 atoms, 3,200 k-points): 39 s on 4 vCPUs (Intel Xeon)."]}}